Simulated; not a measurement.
{"formula": "Cs2LiMnCl6", "space_group": "C2/m", "property": "orbital make-up of the electronic states", "method": {"name": "r²SCAN+U+rVV10 (U = 1.7 eV on Mn), with Löwdin's projections of the states", "program": "our DFT code", "known_error": "In our tests on eleven compounds of Cr to Ni, VASP's U, which acts on other orbitals than our DFT code's, gave the d states 1 to 9 points more of the valence edge, in one made the lowest empty state another band's, and moved the d states' centre up by up to 0.4 eV and the anion's p down by up to 0.6 in the five where those were compared, while another choice of orbitals often changes a share by 10 to 60% of itself."}, "notes": ["Our DFT code projects the states on free atoms' orbitals, made orthogonal by Löwdin's method, and our own script averages over energy, so counts and shares are approximate.", "A shell's centre is the mean energy of the middle 80% of its filled states, over all its element's atoms, and its marks are the means around their 10% and 90% points. Its count includes its share of the bonds, so a formally empty shell has one too.", "Energies are from the valence-band top, and states are counted down to −12 eV, or −17 for Cs 5p and Cl 3p. A shell may have gaps between its marks, so its centre is a mean and needn't be a level. Weight in a distant band can pull a mark far out, and the centre too.", "The U lowers the filled states of the shell that it acts on and raises the empty ones, so these figures depend on its size.", "The shares of the highest filled and the lowest empty state are means over any states that are degenerate with them. Those within 0.3 eV can differ, since a flatter band nearby can outweigh that state.", "The rest of the states lies in shells that aren't named, such as most elements' outer s, or in no orbital, as between the atoms. Most metals' empty p shells aren't projected on, so their neighbours' counts and shares take in part of that weight.", "The empty d shell of Cs isn't projected on, so the other atoms' shares take in part of that weight.", "These states are calculated without spin–orbit coupling, which would split Cs 5p.", "The remaining notes are on the crystal's structure and ground state.", "In our tests on five chlorides and bromides, the gap in r²SCAN with a U was up to 1.5 eV too narrow.", "r²SCAN+U+rVV10 can choose the wrong magnetic order, or give one to a crystal that really has none."], "caution": "The crystal's structure or ground state is in some doubt; see the notes after the results.", "values": {"filled_shells": {"Cs 5p": {"electrons_per_atom": 6.0, "centre_eV": -6.54, "lower_mark_eV": -6.7, "upper_mark_eV": -6.1}, "Mn 3d": {"electrons_per_atom": 5.1, "centre_eV": -3.91, "lower_mark_eV": -4.9, "upper_mark_eV": -1.6}, "Cl 3p": {"electrons_per_atom": 5.6, "centre_eV": -2.04, "lower_mark_eV": -3.8, "upper_mark_eV": -0.9}}, "shares_within_0.3_eV_of_the_valence_band_top_percent": {"Cl 3p": 74, "Mn 3d": 24, "the rest": 2}, "shares_within_0.3_eV_of_the_conduction_band_bottom_percent": {"Cl 3p": 58, "Mn 3d": 39, "the rest": 3}, "shares_of_the_highest_filled_state_percent": {"Cl 3p": 77, "Mn 3d": 22, "the rest": 2}, "shares_of_the_lowest_empty_state_percent": {"Cl 3p": 55, "Mn 3d": 41, "the rest": 4}, "other_spins_edge_below_the_valence_band_top_eV": 0.66, "other_spins_edge_above_the_conduction_band_bottom_eV": 2.63, "top_and_bottom_have_opposite_spins": false}, "structure": {"cell": {"a": 12.533, "b": 7.021, "c": 6.028, "beta": 90.7}, "sites": [["Cs", "4i", 0.3278, 0, 0.753], ["Li", "2a", 0, 0, 0], ["Mn", "2c", 0, 0, 0.5], ["Cl", "4i", 0.1634, 0, 0.2458], ["Cl", "8j", 0.0749, 0.2341, 0.7261]], "relaxed_in": "r²SCAN+U+rVV10 (U = 1.7 eV on Mn)", "starting_structure": "a calculated one, made by putting other elements into a structure from the Materials Project or the Crystallography Open Database and relaxing it with the learned potential PET-OMat"}, "ground_state": {"method": "r²SCAN+U+rVV10", "program": "our DFT code", "energy_above_hull_meV_per_atom": 0, "magnetic_order": "ferromagnetic", "kind_of_order_is_decided_in_this_method": false}, "notes_on_the_results": {"notes": ["The highest energy at which Cs 5p holds most of the states is −6.41 eV, and the next band begins 1.40 eV above that.", "The remaining notes are on the crystal's structure and ground state.", "The crystal's relaxation began in space group P-3m1 with 10 atoms in the primitive cell, and didn't keep that symmetry.", "The magnetic order is undecided, since the lowest states are too close to rank with confidence.", "The electrons with a U may settle in several states, and this is the lowest that a search found in this cell."]}, "run_times": {"this_property": ["Our DFT code, r²SCAN+U+rVV10 single point with density of states (10 atoms, 5×5×5 k-mesh, 9×9×9 k-mesh for the density of states, spin-polarised): 88 s on 16 vCPUs (Intel Xeon)."]}}